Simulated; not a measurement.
{"material": "amorphous Ge₂₆In₁₉Se₅₅", "family": "selector and phase-change alloys", "design": {"base": "Se", "second": "Ge", "second_percent": 26, "third": "In", "third_percent": 19, "fourth": null, "fourth_percent": 0}, "nominal_atomic_percent": {"Ge": 26.0, "In": 19.0, "Se": 55.0}, "method": "One cell of this glass, which learned potentials quenched from the melt and DFT then relaxed. One cell's values scatter about the glass's. The melts were cooled under a load, which was chosen to bring six trial glasses near their measured densities. So fast a quench leaves more disorder than a real glass has, and the composition may really crystallise or unmix. VASP then calculated the cells in r²SCAN+rVV10 at one k-point, without spin. A cell counts as relaxed if no force is over 0.15 eV/Å. A learned potential proposes how the ions follow a strain or a field, and directions in which it slides are pinned. That can leave one cell's modulus a fifth too high. The moduli are Voigt's averages, an upper bound. Neighbours are counted within 0.4 Å of the sum of their covalent radii but not across four-membered rings, and their means are over the atoms. The mean bond length averages each kind of bond's median. The formation energy is from the elements' crystals and molecules, whose runs had their own cutoff and k-meshes, with no correction. The electrons' responses are plain r²SCAN's. The spectrum is of independent electrons on a finer mesh, with the empty bands raised by HSE06's shift. Tauc's line is fitted where α is 100,000 to 400,000 per cm. The index is at 1550 nm, from that spectrum alone. The index leaves out the defects' absorption, below the Tauc gap or under 0.25 eV in r²SCAN. A nearly gapless cell's index can be a fifth from the others'.", "check_against_measurements": {"summary": "Against measurements on chalcogenide films and glasses, this method's mean error, and its root-mean-square error in a change, were: density 3% low and 4% (32 cases, and 1 with no value); Young's modulus 14% low and 20% (32 cases); index 7% high and 11% (18 cases); dielectric constant κ 4% high and 24% (8 cases, and 2 with no value); Tauc gap 22% low and 29% (27 cases). Over amorphous materials of all sorts, they were 1% high and 2% for 50 bond lengths, and 1% high and 13% for 53 coordination numbers. Between like materials the Tauc gap did no better than predicting no change. There were too few cases to judge dielectric constant κ. No formation energy or thermal conductivity was compared.", "properties": {"density": {"bar": "met", "least_change_taken_as_resolved": "10%"}, "Young's modulus": {"bar": "missed, with an error in a change of 20%, against a bar of 13% and 44% for predicting no change", "least_change_taken_as_resolved": "22%"}, "refractive index": {"bar": "missed, with an error in a change of 11%, against a bar of 3.5% and 22% for predicting no change", "least_change_taken_as_resolved": "13%"}, "mean bond length": {"bar": "missed, with an error in a change of 2.7% among films, against a bar of 2% and 22% for predicting no change", "least_change_taken_as_resolved": "4%"}, "mean coordination number": {"bar": "missed, with an error in a change of 13% (15% among films), against a bar of 10% and 69% for predicting no change", "least_change_taken_as_resolved": "17%"}}, "failed": {"Tauc gap, between like materials": "an error in a change of 29%, against a bar of 9% and 24% for predicting no change"}}, "atoms_in_the_cell": {"Ge": 27, "In": 20, "Se": 57}, "density_g_per_cm3": 5.229, "youngs_modulus_gpa": 33.279, "mean_coordination": 3.346, "mean_bond_length_angstrom": 2.629, "formation_energy_ev_per_atom": -0.336, "static_dielectric_constant": 32.971, "refractive_index": 3.64, "tauc_gap_ev": 0.529, "bulk_modulus_gpa": 23.994, "shear_modulus_gpa": 13.114, "electronic_dielectric_constant": 14.396, "hse06_gap_between_levels_at_gamma_ev": 0.751, "failures": [], "structure_from_the_learned_potential": {"cubic_cell_side_angstrom": 14.049, "positions_angstrom": {"Ge": [[3.127, 5.9, 2.06], [0.398, 11.058, 3.491], [0.039, 13.478, 4.237], [7.223, 6.017, 9.191], [4.542, 10.56, 9.801], [13.252, 6.065, 12.377], [3.013, 9.673, 1.13], [6.618, 5.825, 6.736], [7.215, 10.975, 5.056], [7.314, 1.804, 4.693], [6.784, 10.841, 12.053], [13.484, 10.349, 0.373], [2.771, 9.659, 12.622], [0.637, 8.508, 3.487], [13.537, 1.084, 10.553], [12.613, 8.522, 8.672], [10.332, 2.24, 11.945], [8.859, 2.73, 7.773], [5.274, 12.537, 5.39], [9.303, 11.219, 12.626], [11.368, 2.569, 4.256], [7.023, 13.68, 8.253], [5.672, 5.487, 4.228], [2.411, 5.346, 6.195], [8.269, 9.786, 1.46], [11.152, 12.541, 11.512], [9.113, 2.58, 1.252]], "In": [[1.387, 2.467, 3.056], [12.581, 2.676, 0.722], [2.496, 3.369, 13.324], [5.243, 3.169, 1.41], [2.171, 7.82, 9.711], [3.841, 9.097, 6.281], [9.754, 7.397, 11.562], [7.907, 3.657, 11.704], [11.761, 7.042, 1.189], [11.425, 9.396, 4.959], [7.501, 6.444, 1.251], [11.911, 5.35, 6.76], [0.218, 1.844, 6.621], [8.672, 9.827, 7.943], [4.909, 2.867, 9.419], [12.897, 12.271, 7.584], [7.103, 13.226, 1.875], [0.979, 4.302, 9.227], [4.762, 0.545, 12.834], [0.444, 11.585, 10.797]], "Se": [[11.949, 6.576, 10.291], [4.29, 6.542, 7.467], [6.75, 1.031, 10.18], [4.351, 5.145, 13.951], [5.703, 4.97, 10.875], [1.49, 11.667, 1.235], [0.731, 6.561, 7.872], [9.45, 11.811, 0.946], [3.528, 11.157, 4.65], [0.718, 13.475, 8.932], [8.234, 11.962, 9.366], [9.676, 3.899, 5.652], [11.0, 0.538, 10.179], [5.324, 7.277, 2.563], [12.221, 10.905, 2.572], [2.517, 10.087, 8.314], [13.712, 3.727, 4.857], [3.066, 1.761, 11.27], [6.843, 1.991, 13.59], [13.193, 12.791, 12.756], [4.778, 13.235, 7.619], [7.298, 4.231, 2.77], [12.704, 7.249, 4.068], [3.721, 3.853, 3.692], [0.993, 8.07, 1.142], [6.477, 10.638, 2.808], [9.248, 8.003, 2.638], [0.728, 4.215, 1.041], [6.965, 8.924, 13.738], [9.03, 5.531, 13.334], [13.739, 0.626, 2.114], [2.74, 3.03, 7.831], [12.257, 0.018, 5.817], [3.093, 11.831, 11.505], [0.582, 9.027, 11.617], [8.377, 0.234, 6.414], [3.363, 1.352, 0.988], [9.548, 11.288, 5.409], [9.218, 4.754, 9.579], [5.631, 12.365, 13.859], [10.615, 0.903, 13.94], [11.791, 11.003, 9.644], [13.615, 10.229, 6.224], [10.8, 9.36, 12.903], [11.033, 4.116, 2.278], [8.997, 0.74, 3.007], [6.627, 9.05, 6.315], [6.406, 3.365, 7.186], [4.283, 8.325, 11.242], [12.955, 2.838, 8.695], [1.511, 5.388, 11.476], [1.975, 0.555, 5.143], [10.523, 8.051, 7.285], [2.505, 7.522, 4.589], [7.752, 8.274, 10.137], [5.346, 0.236, 3.771], [12.457, 3.511, 12.242]]}}, "structure_relaxed_by_dft": {"cubic_cell_side_angstrom": 14.063, "positions_angstrom": {"Ge": [[3.126, 5.853, 1.989], [0.451, 11.045, 3.677], [13.752, 13.496, 4.19], [7.231, 6.053, 9.22], [4.545, 10.568, 9.793], [13.395, 6.166, 12.427], [3.016, 9.735, 1.113], [6.626, 5.865, 6.765], [7.261, 10.999, 5.054], [7.491, 1.819, 4.73], [6.714, 10.793, 12.108], [13.593, 10.265, 0.37], [2.796, 9.67, 12.613], [0.66, 8.46, 3.467], [13.468, 1.081, 10.542], [12.67, 8.478, 8.727], [10.325, 2.359, 11.802], [8.934, 2.81, 7.829], [5.355, 12.592, 5.372], [9.246, 11.279, 12.631], [11.389, 2.617, 4.269], [7.056, 13.716, 8.275], [5.579, 5.559, 4.246], [2.445, 5.384, 6.188], [8.258, 9.865, 1.488], [11.131, 12.49, 11.468], [9.158, 2.624, 1.336]], "In": [[1.326, 2.455, 3.097], [12.559, 2.814, 0.679], [2.498, 3.316, 13.346], [5.203, 3.02, 1.53], [2.286, 7.725, 9.673], [3.876, 9.119, 6.263], [9.748, 7.402, 11.644], [7.786, 3.535, 11.77], [11.809, 7.196, 1.158], [11.444, 9.292, 4.898], [7.546, 6.432, 1.278], [12.027, 5.458, 6.585], [0.182, 1.801, 6.672], [8.785, 9.853, 7.912], [4.953, 2.897, 9.425], [12.728, 12.327, 7.551], [7.142, 13.482, 1.706], [1.007, 4.287, 9.235], [4.68, 0.381, 12.973], [0.378, 11.556, 10.758]], "Se": [[11.974, 6.635, 10.353], [4.291, 6.583, 7.552], [6.793, 1.059, 10.218], [4.426, 5.007, 13.982], [5.638, 5.056, 10.84], [1.48, 11.678, 1.093], [0.709, 6.515, 7.822], [9.415, 11.916, 0.94], [3.577, 11.222, 4.674], [0.61, 13.497, 8.897], [8.224, 11.963, 9.362], [9.732, 3.966, 5.669], [10.995, 0.432, 10.125], [5.321, 7.3, 2.498], [12.291, 10.739, 2.557], [2.516, 10.054, 8.317], [13.815, 3.776, 4.946], [3.175, 1.735, 11.306], [6.853, 1.641, 13.963], [13.132, 12.714, 12.768], [4.826, 13.315, 7.583], [7.26, 4.25, 2.861], [12.719, 7.108, 4.026], [3.712, 3.797, 3.695], [1.103, 7.946, 1.095], [6.494, 10.749, 2.815], [9.283, 8.077, 2.635], [0.773, 4.267, 1.056], [6.94, 8.937, 13.808], [9.03, 5.518, 13.362], [13.583, 0.781, 2.089], [2.757, 2.95, 7.865], [12.056, 0.239, 5.977], [3.013, 11.845, 11.473], [0.636, 8.993, 11.56], [8.463, 0.171, 6.461], [3.202, 1.268, 0.991], [9.609, 11.265, 5.408], [9.205, 4.749, 9.572], [5.54, 12.167, 13.896], [10.593, 1.053, 13.863], [11.769, 10.888, 9.604], [13.598, 10.295, 6.164], [10.732, 9.418, 12.972], [11.033, 4.218, 2.317], [9.225, 0.794, 3.084], [6.664, 9.079, 6.343], [6.454, 3.389, 7.179], [4.363, 8.362, 11.259], [12.931, 2.897, 8.727], [1.638, 5.421, 11.451], [1.8, 0.496, 5.05], [10.597, 7.982, 7.29], [2.598, 7.461, 4.564], [7.794, 8.276, 10.134], [5.466, 0.306, 3.777], [12.485, 3.709, 12.261]]}}, "run_times": ["melt and quench on a learned NEP in LAMMPS, and an anneal on PET-MAD-S 1.6, 6 runs (96 to 104 atoms): 1,076 to 1,614 s each on 4 vCPUs (AMD EPYC).", "r²SCAN+rVV10 relaxation in VASP, 6 runs (96 to 104 atoms): 539 to 1,542 s each on 16 vCPUs (AMD EPYC).", "r²SCAN response to a field in VASP, 4 runs (96 to 104 atoms): 1,726 to 3,293 s each on 16 vCPUs (AMD EPYC, Intel Xeon).", "r²SCAN+rVV10 force constants in VASP, 4 runs (96 to 104 atoms): 478 to 898 s each on 16 vCPUs (AMD EPYC, Intel Xeon).", "r²SCAN+rVV10 elastic constants in VASP, 6 runs (96 to 104 atoms): 690 to 1,358 s each on 16 vCPUs (AMD EPYC, Intel Xeon).", "HSE06 levels in VASP, 4 runs (96 to 104 atoms): 126 to 795 s each on 16 vCPUs (AMD EPYC, Intel Xeon).", "r²SCAN optical spectrum in VASP, 4 runs (96 to 104 atoms): 438 to 585 s each on 16 vCPUs (AMD EPYC, Intel Xeon)."]}